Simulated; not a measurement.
{"series": "Atoms on a site of Pd, beside a vacancy on a site of S, in monolayer PdS₂", "what_changes": "what is put in", "about": "These values are gathered from the members' own records, and the series may have further members that aren't given here. A pair of members is compared in the methods that have both. The methods disagree on it if two put it in opposite orders, each by more than any stated margin, and it's otherwise too close to tell if one is within that margin. Signs are counted likewise. A percentage is null where the mean size is within the margin. Agreement between methods doesn't show that they're right.", "quantities": [{"quantity": "the neutral defect's formation energy, with every element from its own phase, in eV", "methods_and_checks": ["Plane-wave DFT, of single defects or pairs in free-standing monolayers, in cells of 72 to 252 sites at Γ, with no spin–orbit coupling. Each charge's lowest shape and spin was searched for, and charged cells are corrected to a lone defect. HSE06, r²SCAN+rVV10 and rev-vdW-DF2 are relaxed on their own lattices. The screened hybrid, whose exact exchange follows the sheet's screening, is a single point on HSE06's structure. X_Y is X on a site of Y, v a vacancy, ad an adatom and i an interstitial. The levels missed their lab check, by about 15% of the gap against 12 that were measured on substrates, and ordered those no better than chance. HSE06's type of doping was right in 24 of 26 cases. No formation energy was checked against a measurement."], "members": [{"member": "v_Pd–v_S", "note": "Its reservoir is a metal that HSE06 suits poorly. The defect bends or strains the whole cell, so its energies depend on the cell's size, and a substrate would change them.", "HSE06": 4.35, "r²SCAN+rVV10": 3.49, "rev-vdW-DF2": 3.23}, {"member": "Ir_Pd–v_S", "note": "Its reservoir is a metal that HSE06 suits poorly. In HSE06 at the charges 0 and +1 the empty site lies about 3.4 Å from the Ir's, and not among its nearest at 2.3 Å, so the pair's name fits loosely.", "HSE06": 3.38, "r²SCAN+rVV10": 3.2, "rev-vdW-DF2": 3.1}, {"member": "Pt_Pd–v_S", "note": "Its reservoir is a metal that HSE06 suits poorly. In HSE06 at the charges 0 and +1 the empty site lies about 3.4 Å from the Pt's, and not among its nearest at 2.3 Å, so the pair's name fits loosely.", "HSE06": 2.21, "r²SCAN+rVV10": 2.1, "rev-vdW-DF2": 2.02}], "agreement": {"margin": 0.1, "all methods": {"on_each_member's_sign": {"agree": 3, "disagree": 0}, "on_each_pair's_order": {"agree": 3, "disagree": 0}}, "r²SCAN+rVV10 against HSE06": {"on_each_member's_sign": {"agree": 3, "disagree": 0}, "on_each_pair's_order": {"agree": 3, "disagree": 0}, "mean_difference": -0.383, "mean_absolute_difference_as_percent_of_the_mean_size": 11.6, "mean_absolute_difference_in_changes_between_members_as_percent_of_their_mean_size": 35.0}, "rev-vdW-DF2 against HSE06": {"on_each_member's_sign": {"agree": 3, "disagree": 0}, "on_each_pair's_order": {"agree": 3, "disagree": 0}, "mean_difference": -0.53, "mean_absolute_difference_as_percent_of_the_mean_size": 16.0, "mean_absolute_difference_in_changes_between_members_as_percent_of_their_mean_size": 43.5}}}, {"quantity": "the (+1/0) level, in eV above the middle of each method's own gap", "methods_and_checks": ["Plane-wave DFT, of single defects or pairs in free-standing monolayers, in cells of 72 to 252 sites at Γ, with no spin–orbit coupling. Each charge's lowest shape and spin was searched for, and charged cells are corrected to a lone defect. HSE06, r²SCAN+rVV10 and rev-vdW-DF2 are relaxed on their own lattices. The screened hybrid, whose exact exchange follows the sheet's screening, is a single point on HSE06's structure. X_Y is X on a site of Y, v a vacancy, ad an adatom and i an interstitial. The levels missed their lab check, by about 15% of the gap against 12 that were measured on substrates, and ordered those no better than chance. HSE06's type of doping was right in 24 of 26 cases. No formation energy was checked against a measurement."], "members": [{"member": "v_Pd–v_S", "note": "HSE06's gap is 2.19 eV. At the charge +1, r²SCAN+rVV10 has another shape or spin than HSE06, and rev-vdW-DF2 starts from that.", "HSE06": -1.19, "screened hybrid": -1.1, "r²SCAN+rVV10": -1.04, "rev-vdW-DF2": -0.99}, {"member": "Ir_Pd–v_S", "note": "HSE06's gap is 2.19 eV. At the charge +1 the same atoms were 0.2 eV lower as another defect, in r²SCAN+rVV10's rough search, which isn't counted. In HSE06 at the charges 0 and +1 the empty site lies about 3.4 Å from the Ir's, and not among its nearest at 2.3 Å, so the pair's name fits loosely.", "HSE06": -0.89, "screened hybrid": -0.83, "r²SCAN+rVV10": -0.85, "rev-vdW-DF2": -0.88}, {"member": "Pt_Pd–v_S", "note": "HSE06's gap is 2.19 eV. At the charge +1 the same atoms were 0.7 eV lower as another defect, in r²SCAN+rVV10's rough search, though against the neutral state the counted one then gained most of that in the main cell. In HSE06 at the charges 0 and +1 the empty site lies about 3.4 Å from the Pt's, and not among its nearest at 2.3 Å, so the pair's name fits loosely.", "HSE06": -1.16, "screened hybrid": -1.09, "r²SCAN+rVV10": -1.02, "rev-vdW-DF2": -0.97}], "agreement": {"margin": 0.1, "all methods": {"on_each_member's_sign": {"agree": 3, "disagree": 0}, "on_each_pair's_order": {"agree": 1, "disagree": 0, "too_close_to_tell": 2}}, "screened hybrid against HSE06": {"on_each_member's_sign": {"agree": 3, "disagree": 0}, "on_each_pair's_order": {"agree": 2, "disagree": 0, "too_close_to_tell": 1}, "mean_difference": 0.0733, "mean_absolute_difference_as_percent_of_the_mean_size": 6.8, "mean_absolute_difference_in_changes_between_members_as_percent_of_their_mean_size": 10.0}, "r²SCAN+rVV10 against HSE06": {"on_each_member's_sign": {"agree": 3, "disagree": 0}, "on_each_pair's_order": {"agree": 2, "disagree": 0, "too_close_to_tell": 1}, "mean_difference": 0.11, "mean_absolute_difference_as_percent_of_the_mean_size": 10.2, "mean_absolute_difference_in_changes_between_members_as_percent_of_their_mean_size": 36.7}, "rev-vdW-DF2 against HSE06": {"on_each_member's_sign": {"agree": 3, "disagree": 0}, "on_each_pair's_order": {"agree": 1, "disagree": 0, "too_close_to_tell": 2}, "mean_difference": 0.133, "mean_absolute_difference_as_percent_of_the_mean_size": 12.3, "mean_absolute_difference_in_changes_between_members_as_percent_of_their_mean_size": 63.3}}}, {"quantity": "the (0/-1) level, in eV above the middle of each method's own gap", "methods_and_checks": ["Plane-wave DFT, of single defects or pairs in free-standing monolayers, in cells of 72 to 252 sites at Γ, with no spin–orbit coupling. Each charge's lowest shape and spin was searched for, and charged cells are corrected to a lone defect. HSE06, r²SCAN+rVV10 and rev-vdW-DF2 are relaxed on their own lattices. The screened hybrid, whose exact exchange follows the sheet's screening, is a single point on HSE06's structure. X_Y is X on a site of Y, v a vacancy, ad an adatom and i an interstitial. The levels missed their lab check, by about 15% of the gap against 12 that were measured on substrates, and ordered those no better than chance. HSE06's type of doping was right in 24 of 26 cases. No formation energy was checked against a measurement."], "members": [{"member": "v_Pd–v_S", "note": "HSE06's gap is 2.19 eV.", "HSE06": 0.25, "screened hybrid": 0.27, "r²SCAN+rVV10": 0.23, "rev-vdW-DF2": 0.21}, {"member": "Ir_Pd–v_S", "note": "HSE06's gap is 2.19 eV. In HSE06 at the charges 0 and +1 the empty site lies about 3.4 Å from the Ir's, and not among its nearest at 2.3 Å, so the pair's name fits loosely.", "HSE06": 0.76, "screened hybrid": 0.71, "r²SCAN+rVV10": 0.54, "rev-vdW-DF2": 0.44}, {"member": "Pt_Pd–v_S", "note": "HSE06's gap is 2.19 eV. At the charge -1 the same atoms were 0.2 eV lower as another defect, in HSE06, which isn't counted. In HSE06 at the charges 0 and +1 the empty site lies about 3.4 Å from the Pt's, and not among its nearest at 2.3 Å, so the pair's name fits loosely.", "HSE06": 1.07, "screened hybrid": 1.07, "r²SCAN+rVV10": 0.98, "rev-vdW-DF2": 0.91}], "agreement": {"margin": 0.1, "all methods": {"on_each_member's_sign": {"agree": 3, "disagree": 0}, "on_each_pair's_order": {"agree": 3, "disagree": 0}}, "screened hybrid against HSE06": {"on_each_member's_sign": {"agree": 3, "disagree": 0}, "on_each_pair's_order": {"agree": 3, "disagree": 0}, "mean_difference": -0.01, "mean_absolute_difference_as_percent_of_the_mean_size": 3.4, "mean_absolute_difference_in_changes_between_members_as_percent_of_their_mean_size": 8.5}, "r²SCAN+rVV10 against HSE06": {"on_each_member's_sign": {"agree": 3, "disagree": 0}, "on_each_pair's_order": {"agree": 3, "disagree": 0}, "mean_difference": -0.11, "mean_absolute_difference_as_percent_of_the_mean_size": 15.9, "mean_absolute_difference_in_changes_between_members_as_percent_of_their_mean_size": 24.4}, "rev-vdW-DF2 against HSE06": {"on_each_member's_sign": {"agree": 3, "disagree": 0}, "on_each_pair's_order": {"agree": 3, "disagree": 0}, "mean_difference": -0.173, "mean_absolute_difference_as_percent_of_the_mean_size": 25.0, "mean_absolute_difference_in_changes_between_members_as_percent_of_their_mean_size": 34.1}}}]}